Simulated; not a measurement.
{"formula": "WPt4Cu", "space_group": "C2/m", "property": "electric field gradients and quadrupole couplings", "method": {"name": "r²SCAN", "program": "dft", "known_error": "These runs use's own PAW data, which differ from the ground state's."}, "notes": ["The gradients are for atoms at rest. Vzz is the tensor's principal value of largest size. A coupling is the size of eQVzz/h, for the isotope's tabulated quadrupole moment Q (Stone, IAEA, INDC(NDS)-0833, 2021). A site's number counts its element's sites in the structure's order.", "Spin–orbit coupling is left out, which can move the gradients at and beside W and Pt. In our tests it moved some heavy elements' by next to nothing, and Bi's in Bi₂Se₃ by over half."], "caution": "Some of these results are doubtful; see the notes after them.", "values": {"sites": {"W": {"Vzz_1e21_V_per_m2": 17.8, "asymmetry": 0.77}, "Pt1": {"Vzz_1e21_V_per_m2": 7.88, "asymmetry": 0.23, "Vzz_axis": "at 34° to its shortest bond (to W)"}, "Pt2": {"Vzz_1e21_V_per_m2": 9.25, "asymmetry": 0.36, "Vzz_axis": "at 63° to its shortest bond (to Cu)"}, "Cu": {"Vzz_1e21_V_per_m2": 3.51, "asymmetry": 0.66, "isotope": "63Cu", "quadrupole_coupling_size_MHz": 18.7, "highest_NQR_line_MHz": 9.99}}}, "structure": {"cell": {"a": 11.967, "b": 2.754, "c": 5.518, "beta": 103.06}, "sites": [["W", "2a", 0, 0, 0], ["Pt", "4i", 0.342, 0, 0.1728], ["Pt", "4i", 0.3422, 0, 0.6675], ["Cu", "2c", 0, 0, 0.5]], "relaxed_in": "r²SCAN", "starting_structure": "a calculated one from the Alexandria database"}, "ground_state": {"method": "r²SCAN", "program": "dft", "energy_above_hull_meV_per_atom": 58, "magnetic_order": "none"}, "notes_on_the_results": {"notes": ["At Pt1, a coarser mesh of k-points changes the gradient by 7%.", "By Löwdin's projections in the DFT code, Pt1's d orbitals hold 8.95 electrons, and dxy + dx²−y² − (dxz + dyz)/2 − dz² is +0.09, with z along the axis of Vzz; Pt2's d orbitals hold 8.96 electrons, and dxy + dx²−y² − (dxz + dyz)/2 − dz² is +0.06, with z along the axis of Vzz. These counts move charge from anions to cations, so they compare only between sites with like neighbours, and to about 0.03 electron. A positive imbalance makes Vzz more positive, but uneven p orbitals, which aren't counted, often outweigh it.", "The gradient at Pt1 and Pt2 is what is left of large parts that cancel.", "At W and Cu, a coarser mesh of k-points may change the gradient by up to a quarter, or by 0.04 × 10²¹ V/m² where it is small.", "We haven't compared a gradient at W, Pt1 and Pt2 with measurement, so the known error doesn't cover it."]}, "run_times": {"this_property": ["r²SCAN single point with electric field gradients (6 atoms, 4,500 k-points): 64 s on 16 vCPUs (Intel Xeon).", "r²SCAN single point with electric field gradients on a coarser k-mesh as a check (6 atoms, 2,304 k-points): 80 s on 4 vCPUs (Intel Xeon).", "r²SCAN single point (6 atoms, 972 k-points): 35 s on 4 vCPUs (AMD EPYC).", "Together these used 25 vCPU-minutes."]}}